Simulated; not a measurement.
{"material": "amorphous SiO₂/largely crystalline HfO₂ with an oxide layer of 75% B and 25% Lu", "family": "dipole layers between amorphous silica and largely crystalline hafnia", "design": {"dopant": "Lu", "codopant": "B", "share": 75}, "added_cations_1e14_per_cm2": {"B": 5.44, "Lu": 1.81}, "method": "Learned potentials made this structure. NEP89 quenched the two films, and PET-MAD relaxed them, and then, with every mass set to 25 u, melted the middle of the stack at 5000 K, held it at 3200 K for 4.5 ps, cooled it to 1400 K in 9 ps and then to 100 K, and relaxed it. r²SCAN at 500 eV (PAW, Γ point, dipole correction) then relaxed it for up to 12 steps, towards 0.12 eV/Å. Atoms tagged 0 stayed where the potentials put them, and those tagged 2 moved as one body. The undoped stacks' and crystalline oxides' values were calculated beforehand in the DFT code, with the same PAW files. A threshold shift is the vacuum step of a blank, which is the same stack with a layer of HfO₂, less this stack's.", "check_against_measurements": "This method missed its check: for six elements, differences between mean shifts were 0.32 V off, where 0.25 was allowed and predicting no change gives 0.44. That supports a large change's direction, and not its size. The other quantities are unchecked. No measured shift was compared for B. No measured shift was compared for Lu.", "limits": "There is no silicon channel, gate metal or fixed charge, and the layer was put at the interface by hand. The potentials have no explicit long-range electrostatics. PET-MAD's energies favour large dipoles more than r²SCAN's do, so it probably exaggerates differences between layers. The slab's free faces can set its gap. The melt's height is fixed by an assumed volume for each oxide, which the added thickness mostly repeats.", "note": "This is one small glass. Its step scatters from glass to glass by 0.6 to 1.2 V, depending on the layer, so only the mean of many is a prediction. A state's shares are as the DFT code divides it among the atoms, and another division would give other shares.", "zero_of_the_shifts": "The blank only adds HfO₂ to HfO₂, which should shift nothing, yet its vacuum step lies 0.26 ± 0.05 V from that of the stack with no layer, for an unknown cause. So the zero of these shifts is unsure by about that much, and those from the blank were mostly more negative than the measured ones. This layer's mean shift is negative from the blank and positive from the stack with no layer, so the calculation doesn't show which way it moves a threshold.", "threshold_shift_of_all_cells_V": {"mean": -0.133, "standard_error": 0.079, "cells": 128, "mean_from_the_stack_with_no_layer": 0.132}, "r2SCAN": {"vacuum_step_hafnia_less_silica_eV": -0.176, "slab_gap_eV": 4.262, "highest_filled_state_shares": {"O": 0.93, "Si": 0.0, "Hf": 0.06, "Lu": 0.01, "B": 0.0}, "lowest_empty_state_shares": {"O": 0.68, "Si": 0.29, "Hf": 0.02, "Lu": 0.0, "B": 0.01}, "threshold_shift_V": -0.371, "largest_force_left_eV_per_angstrom": 0.568, "dopants": {"B": {"effective_coordination_number": 2.76, "oxygen_bond_angstrom": 1.35, "share_of_its_oxygens_on_Si": 0.25, "share_of_its_oxygens_on_Hf": 0.56}, "Lu": {"effective_coordination_number": 4.85, "oxygen_bond_angstrom": 2.22, "share_of_its_oxygens_on_Si": 0.27, "share_of_its_oxygens_on_Hf": 0.55}}, "Si_O_Si_bridges": 43, "oxygens_on_one_Si": 9, "O_O_bonds": 0}, "structure_from_the_learned_potentials": {"cell_angstrom": [10.5, 10.5, 29.0], "elements": "O O Si Si O O O O O Si O O O Si Si Si O O Si O Si O O Si O Si O Si O O O O O O O Si Si O Si O Si Si Si O O O Si Si O Si O O O O Si O O Si O O O O O O Si O O O O O Si O Hf O O O O Hf Hf Hf O O O O O Hf O Hf O Hf O O O O Hf Hf O O Hf O O O Hf Hf Hf O O O O Hf O O Hf O O Hf Hf O O O O O O O O Hf O Hf O O O O Hf O O O Hf Hf O Hf O O Hf O O Lu B O B O O Lu B O O O B O B O B O O O", "tags": "01011100010100111110101100111011011000000010000101000001101110110101001122121222111121212111222212121112122211222112112212211112111212212221121211111111111111111111", "positions_angstrom": [[4.548, 9.423, 6.446], [9.777, 3.445, 9.695], [1.286, 8.733, 9.055], [0.788, 2.528, 9.97], [4.044, 1.81, 13.898], [3.346, 0.903, 10.68], [8.358, 1.677, 8.616], [8.595, 7.397, 7.909], [8.01, 4.345, 7.721], [4.401, 6.509, 10.467], [7.079, 8.586, 5.956], [0.769, 1.434, 11.146], [4.397, 6.359, 8.833], [4.321, 5.8, 7.336], [5.344, 8.45, 12.544], [3.583, 0.241, 13.838], [8.883, 8.449, 10.373], [7.346, 3.803, 10.728], [8.799, 4.488, 10.861], [0.946, 1.65, 8.598], [9.355, 7.272, 9.371], [2.76, 8.645, 8.367], [5.897, 1.18, 9.83], [5.037, 3.061, 14.26], [8.089, 6.135, 5.73], [7.242, 4.876, 6.377], [6.851, 8.796, 12.026], [4.405, 1.838, 9.914], [4.698, 9.868, 13.06], [6.336, 0.711, 5.474], [4.615, 7.974, 11.117], [2.906, 6.036, 10.788], [6.229, 2.314, 7.513], [5.268, 7.382, 13.701], [4.449, 4.482, 14.749], [0.662, 1.818, 6.987], [0.393, 9.435, 6.38], [3.767, 2.085, 8.448], [6.037, 2.273, 5.916], [2.039, 2.406, 6.411], [8.977, 3.139, 8.185], [6.831, 1.205, 8.514], [1.979, 0.302, 11.316], [0.237, 0.528, 6.081], [6.647, 10.227, 7.893], [4.456, 2.57, 5.775], [3.451, 2.866, 7.03], [8.404, 9.042, 11.817], [1.895, 8.942, 5.938], [2.079, 4.883, 11.512], [9.952, 2.892, 6.902], [6.951, 3.549, 5.404], [3.434, 4.455, 7.313], [9.718, 8.455, 5.787], [8.378, 7.651, 6.322], [4.674, 3.239, 10.65], [1.805, 3.694, 10.347], [3.227, 8.516, 6.793], [8.6, 0.256, 11.647], [0.615, 5.527, 11.802], [2.221, 0.077, 12.89], [3.613, 6.975, 6.466], [5.952, 3.406, 12.937], [5.523, 5.562, 11.19], [6.135, 9.835, 6.396], [8.892, 5.868, 10.06], [0.512, 7.299, 9.231], [9.302, 8.729, 13.086], [0.296, 9.447, 7.993], [5.799, 5.492, 6.77], [5.865, 4.005, 11.445], [1.469, 9.514, 10.466], [1.435, 0.077, 22.066], [5.269, 8.831, 21.587], [3.401, 6.618, 15.857], [0.066, 0.081, 23.539], [1.134, 6.983, 19.75], [9.272, 1.827, 23.166], [1.434, 7.077, 22.065], [9.272, 8.826, 23.169], [3.335, 5.485, 18.553], [6.234, 1.549, 17.665], [2.32, 3.764, 16.246], [7.68, 5.775, 14.645], [5.315, 7.08, 23.545], [7.533, 7.236, 18.255], [8.126, 0.077, 23.595], [5.25, 5.0, 19.334], [2.546, 1.827, 21.782], [2.554, 7.04, 17.604], [3.836, 3.376, 19.855], [6.251, 5.758, 17.726], [0.067, 7.08, 23.54], [8.126, 3.578, 23.593], [4.019, 8.826, 23.17], [6.683, 7.077, 22.071], [0.405, 4.955, 14.115], [0.019, 5.333, 21.582], [2.567, 10.273, 17.198], [7.794, 1.828, 21.783], [3.201, 10.226, 15.337], [9.27, 4.313, 12.381], [5.045, 1.81, 19.475], [1.434, 3.577, 22.066], [5.123, 9.099, 19.533], [8.126, 7.076, 23.596], [5.315, 0.079, 23.544], [7.795, 5.328, 21.782], [3.341, 1.46, 17.884], [2.667, 3.37, 18.151], [7.797, 8.827, 21.783], [5.315, 3.579, 23.545], [4.018, 5.327, 23.171], [0.837, 2.226, 17.792], [1.176, 3.677, 19.791], [4.019, 1.826, 23.172], [7.613, 10.484, 17.619], [8.927, 7.006, 19.858], [0.02, 8.832, 21.583], [5.268, 5.332, 21.588], [6.105, 7.084, 19.891], [0.066, 3.579, 23.538], [2.874, 3.578, 23.593], [6.555, 0.126, 19.905], [3.718, 8.688, 17.986], [10.086, 5.435, 19.549], [6.396, 3.492, 19.976], [6.684, 0.076, 22.072], [3.971, 0.123, 19.875], [0.686, 0.109, 19.85], [9.621, 7.131, 15.472], [2.874, 0.077, 23.594], [0.014, 8.742, 19.408], [0.019, 1.832, 21.58], [2.548, 8.828, 21.779], [9.096, 3.724, 19.547], [9.271, 5.327, 23.168], [6.683, 3.578, 22.071], [5.268, 1.833, 21.587], [2.37, 5.065, 14.868], [1.223, 8.713, 17.726], [2.873, 7.077, 23.592], [10.262, 2.167, 19.554], [2.546, 5.328, 21.781], [6.36, 8.92, 17.958], [9.718, 9.526, 15.004], [10.191, 6.413, 16.518], [5.931, 2.552, 15.54], [5.69, 2.57, 16.882], [8.916, 9.027, 18.283], [2.711, 4.406, 12.886], [5.659, 6.236, 15.393], [10.43, 4.964, 12.886], [4.924, 3.444, 17.614], [9.325, 1.219, 17.874], [9.789, 0.958, 13.77], [9.231, 0.681, 12.696], [9.416, 6.047, 17.593], [8.202, 6.746, 15.349], [1.017, 6.139, 16.54], [0.057, 1.251, 17.205], [7.413, 7.514, 16.171], [8.032, 10.283, 15.791], [0.583, 0.334, 16.367]]}, "structure_after_r2SCAN": {"cell_angstrom": [10.5, 10.5, 29.0], "elements": "O O Si Si O O O O O Si O O O Si Si Si O O Si O Si O O Si O Si O Si O O O O O O O Si Si O Si O Si Si Si O O O Si Si O Si O O O O Si O O Si O O O O O O Si O O O O O Si O Hf O O O O Hf Hf Hf O O O O O Hf O Hf O Hf O O O O Hf Hf O O Hf O O O Hf Hf Hf O O O O Hf O O Hf O O Hf Hf O O O O O O O O Hf O Hf O O O O Hf O O O Hf Hf O Hf O O Hf O O Lu B O B O O Lu B O O O B O B O B O O O", "tags": "01011100010100111110101100111011011000000010000101000001101110110101001122121222111121212111222212121112122211222112112212211112111212212221121211111111111111111111", "positions_angstrom": [[4.548, 9.423, 6.446], [9.776, 3.452, 9.652], [1.286, 8.733, 9.055], [0.816, 2.59, 9.9], [4.028, 1.794, 13.815], [3.369, 0.954, 10.7], [8.358, 1.677, 8.616], [8.595, 7.397, 7.909], [8.01, 4.345, 7.721], [4.4, 6.579, 10.443], [7.079, 8.586, 5.956], [0.843, 1.593, 11.146], [4.397, 6.359, 8.833], [4.321, 5.8, 7.336], [5.288, 8.561, 12.403], [3.531, 0.23, 13.831], [8.879, 8.441, 10.382], [7.306, 3.86, 10.487], [8.758, 4.481, 10.736], [0.946, 1.65, 8.598], [9.356, 7.292, 9.368], [2.76, 8.645, 8.367], [5.903, 1.193, 9.834], [5.135, 2.978, 13.976], [8.089, 6.135, 5.73], [7.242, 4.876, 6.377], [6.832, 8.835, 11.985], [4.415, 1.861, 9.896], [4.667, 9.946, 12.979], [6.336, 0.711, 5.474], [4.643, 8.095, 10.936], [2.884, 6.176, 10.805], [6.229, 2.314, 7.513], [5.049, 7.432, 13.476], [4.509, 4.427, 14.322], [0.662, 1.818, 6.987], [0.393, 9.435, 6.38], [3.767, 2.085, 8.448], [6.037, 2.273, 5.916], [2.039, 2.406, 6.411], [8.977, 3.139, 8.185], [6.831, 1.205, 8.514], [1.978, 0.374, 11.303], [0.237, 0.528, 6.081], [6.647, 10.227, 7.893], [4.456, 2.57, 5.775], [3.451, 2.866, 7.03], [8.411, 8.961, 11.866], [1.895, 8.942, 5.938], [2.076, 4.859, 11.228], [9.952, 2.892, 6.902], [6.951, 3.549, 5.404], [3.434, 4.455, 7.313], [9.718, 8.455, 5.787], [8.378, 7.651, 6.322], [4.667, 3.358, 10.422], [1.819, 3.82, 9.958], [3.227, 8.516, 6.793], [8.719, 0.138, 11.753], [0.594, 5.388, 11.645], [2.19, 0.08, 12.862], [3.613, 6.975, 6.466], [6.021, 3.224, 12.635], [5.502, 5.619, 11.19], [6.135, 9.835, 6.396], [8.889, 5.882, 10.007], [0.512, 7.299, 9.231], [9.222, 8.455, 13.137], [0.296, 9.447, 7.993], [5.799, 5.492, 6.77], [5.862, 4.043, 11.259], [1.446, 9.606, 10.42], [1.141, -0.094, 21.525], [4.976, 8.66, 21.046], [2.844, 6.391, 15.319], [-0.228, -0.091, 22.998], [0.915, 6.86, 19.315], [8.978, 1.655, 22.626], [1.14, 6.906, 21.524], [8.978, 8.654, 22.628], [3.116, 5.346, 18.073], [5.906, 1.356, 17.206], [2.302, 3.408, 15.73], [7.502, 5.609, 14.155], [5.021, 6.908, 23.004], [7.344, 7.065, 17.725], [7.833, -0.095, 23.054], [4.995, 4.838, 18.812], [2.253, 1.656, 21.242], [2.226, 6.82, 17.131], [3.546, 3.285, 19.369], [5.901, 5.76, 17.158], [-0.227, 6.908, 22.999], [7.832, 3.406, 23.052], [3.725, 8.654, 22.629], [6.389, 6.906, 21.53], [0.414, 4.615, 13.902], [-0.274, 5.161, 21.041], [2.368, 10.138, 17.187], [7.501, 1.656, 21.242], [3.179, 10.21, 15.325], [9.223, 4.195, 12.229], [4.672, 1.691, 18.943], [1.14, 3.406, 21.525], [4.93, 8.835, 18.984], [7.832, 6.905, 23.055], [5.021, -0.093, 23.003], [7.502, 5.157, 21.241], [2.955, 1.513, 17.55], [2.288, 3.369, 17.7], [7.503, 8.655, 21.242], [5.021, 3.407, 23.004], [3.725, 5.155, 22.63], [0.401, 2.336, 17.272], [0.854, 3.557, 19.329], [3.726, 1.654, 22.631], [7.332, 10.369, 17.159], [8.794, 6.946, 19.225], [-0.274, 8.66, 21.042], [4.975, 5.16, 21.047], [5.938, 6.906, 19.379], [-0.228, 3.407, 22.997], [2.58, 3.406, 23.052], [6.23, -0.07, 19.386], [3.463, 8.309, 17.605], [9.893, 5.256, 18.979], [6.11, 3.306, 19.441], [6.39, -0.095, 21.531], [3.633, -0.165, 19.024], [0.623, -0.11, 19.256], [9.618, 6.473, 15.235], [2.581, -0.095, 23.053], [-0.217, 8.563, 18.873], [-0.274, 1.66, 21.04], [2.254, 8.656, 21.238], [8.78, 3.617, 19.22], [8.977, 5.155, 22.627], [6.389, 3.406, 21.53], [4.974, 1.661, 21.046], [2.39, 4.694, 14.384], [0.928, 8.43, 17.133], [2.58, 6.905, 23.052], [9.889, 2.101, 19.077], [2.253, 5.156, 21.24], [6.15, 8.73, 17.392], [9.499, 9.15, 15.175], [9.787, 5.743, 16.388], [6.073, 2.604, 15.24], [5.59, 2.504, 16.508], [8.765, 8.881, 17.571], [2.717, 4.088, 12.44], [5.573, 6.185, 15.005], [10.42, 4.752, 12.695], [4.783, 3.352, 17.185], [9.029, 1.089, 17.469], [9.92, 0.714, 13.891], [9.324, 0.483, 12.844], [8.71, 5.444, 17.173], [8.187, 6.452, 14.898], [0.499, 5.458, 17.017], [-0.195, 1.193, 16.823], [7.518, 7.419, 15.629], [7.761, 10.238, 15.348], [0.427, 0.182, 16.229]]}, "run_times": ["melt and quench of 2 cells with the learned potential PET-MAD, 64 runs (164 atoms): 1,990 to 3,538 s each on 4 vCPUs (AMD EPYC, Intel Xeon).", "r²SCAN relaxation, 128 runs (164 atoms): 103 to 1,039 s each on 16 vCPUs (AMD EPYC, Intel Xeon).", "HSE06 single point, 4 runs (164 atoms): 439 to 869 s each on 16 vCPUs (AMD EPYC, Intel Xeon)."]}